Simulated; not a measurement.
{"formula": "TlScGeBr6", "space_group": "P312", "property": "refractive index and optical absorption", "method": {"name": "r²SCAN+rVV10 by independent particles, moved to HSE06's gap, without excitons, local fields, phonons or spin–orbit coupling", "program": "dft", "known_error": "In our tests on 54 crystals with direct gaps over 1.2 eV, it missed the refractive index measured below the gap by 3% on average, while Abbe numbers were about a quarter too high, and absorption near the edge was often only half the measured."}, "notes": ["If p, d or f levels of Tl form a band edge, spin–orbit coupling mixes them, which can shrink the spread between polarisations.", "The onsets share the error of HSE06's gap. In our tests on 150 semiconductors to which it gave 1 to 4 eV, HSE06 missed the measured gap by 0.3 eV on average, and was up to about 1 eV too narrow in ionic ones.", "In our tests on five halides of Tl or Pb, HSE06's gap with the coupling was 0.4 to 1.0 eV narrower than the measured one.", "Coordinates of k are in the reciprocal axes of the conventional cell.", "The remaining notes are on the crystal's structure and ground state.", "The gap of a halide in r²SCAN+rVV10 is typically 25 to 35% too narrow, by our tests."], "caution": "Some of these results are doubtful; see the notes after them.", "structure": {"cell": {"a": 7.064, "c": 6.893}, "sites": [["Tl", "1a", 0, 0, 0], ["Sc", "1d", "1/3", "2/3", 0.5], ["Ge", "1f", "2/3", "1/3", 0.5], ["Br", "6l", 0.0139, 0.3797, 0.2742]], "relaxed_in": "r²SCAN+rVV10", "starting_structure": "a calculated one from the Alexandria database"}, "values": {"refractive_index_at_long_wavelengths": 2.11, "electronic_permittivity": 4.46, "refractive_index_at_589_nm": 2.22, "refractive_index_at_589_nm_by_polarisation": {"across c": 2.25, "along c": 2.16}, "birefringence_at_long_wavelengths": 0.057, "birefringence_at_589_nm": 0.084, "abbe_number": 13, "onset_of_direct_absorption_at_1_per_μm_eV": 3.62, "onset_above_band_gap_eV": 0.15, "onset_of_direct_absorption_at_10_per_μm_eV": 3.69, "direct_absorption_at_589_nm_per_μm": 0, "efficiency_of_an_ideal_solar_cell_0.5_μm_thick_by_direct_absorption_percent": 0.8}, "ground_state": {"method": "r²SCAN+rVV10", "program": "dft", "energy_above_hull_meV_per_atom": 35, "magnetic_order": "none"}, "notes_on_the_results": {"notes": ["Every transition is moved up by 0.79 eV, which makes the least direct gap 3.62 eV, as in HSE06. The band gap in HSE06 is 3.48 eV, and without phonons nothing is absorbed between the two.", "The transition across r²SCAN+rVV10's least direct gap, at a point near k = (0, 0, 0.06), is allowed: its Kane energy 2|p|²/m is 1.34 eV, as a mean over polarisations (2.0 across c and 0.00 along c). That is summed over the 2 transitions within about 0.03 eV of the lowest.", "Some polarisation reaches 1 per μm at 3.62 eV, and at 3.71 eV all of them do, a spread of 0.08 eV. By axis, it is first reached at 3.62 eV across c and 3.71 eV along c.", "Up to 11 eV, the mean ε₂, smoothed by 0.1 eV, has peaks of 5.4 at 3.8 eV, 7.3 at 5.4 eV, 6.2 at 6.2 eV and 6.7 at 7.0 eV.", "Spin–orbit coupling, which is left out, narrows the least direct gap by 0.07 eV, and may move the onsets by as much."]}, "run_times": {"this_property": ["HSE06 single point with band energies (9 atoms, 4×4×4 k-mesh, bands at 6 k-points): 51 s on 16 vCPUs (Intel Xeon).", "r²SCAN+rVV10 single point with independent-particle optics (9 atoms, 4×4×4 k-mesh, 97 bands, k·p interpolation between the k-points): 60 s on 4 vCPUs (Intel Xeon).", "r²SCAN+rVV10 single point with independent-particle optics (9 atoms, 4×4×4 k-mesh, 1 k-point for the optics, 27 empty bands): 40 s on 4 vCPUs (Intel Xeon).", "Together these used 20 vCPU-minutes."]}}